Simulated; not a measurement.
{"formula": "Y9In3N2", "space_group": "P-3m1", "property": "orbital make-up of the electronic states", "method": {"name": "r²SCAN, with Löwdin's projections of the states", "program": "our DFT code", "known_error": "In our tests on 61 crystals, our DFT code and VASP agreed within 0.05 eV on a centre and 1 point on a share nine times in ten, but another choice of orbitals often changes a share by 10 to 60% of itself, and typically moves a centre by 0.1 eV, or by 0.3 for an early metal's d and 0.7 for a metal's p."}, "notes": ["Our DFT code projects the states on free atoms' orbitals, made orthogonal by Löwdin's method, and our own script averages over energy, so counts and shares are approximate.", "A shell's centre is the mean energy of the middle 80% of its filled states, over all its element's atoms, and its marks are the means around their 10% and 90% points. Its count includes its share of the bonds, so a formally empty shell has one too.", "What a shell has below the lowest energy that is counted, as in the 2s bands of N, O and F, is left out, so its count can be short.", "Energies are from the Fermi level, and states are counted down to −12 eV, or −17 for In 5s. A shell may have gaps between its marks, so its centre is a mean and needn't be a level. Weight in a distant band can pull a mark far out, and the centre too.", "Densities of states are of both spins, and are converged to about 5%, except beside narrow peaks and in dips. Those at the Fermi level are averaged over about 0.1 eV, so beside a steep edge they take in its tail.", "The rest of the states lies in shells that aren't named, such as most elements' outer s, or in no orbital, as between the atoms. Most metals' empty p shells aren't projected on, so their neighbours' counts and shares take in part of that weight.", "The d shell of Y is wide enough to take in part of the neighbours' states, so its weight in the filled states and at the Fermi level can be too high.", "These states are calculated without spin–orbit coupling, which would split In 5p."], "caution": "The crystal's structure or ground state is in some doubt; see the notes after the results.", "values": {"filled_shells": {"Y 4d": {"electrons_per_atom": 1.9, "centre_eV": -1.94, "lower_mark_eV": -5.0, "upper_mark_eV": -0.2}, "In 5s": {"electrons_per_atom": 1.1, "centre_eV": -5.93, "lower_mark_eV": -6.5, "upper_mark_eV": -4.5}, "In 5p": {"electrons_per_atom": 2.6, "centre_eV": -1.84, "lower_mark_eV": -3.2, "upper_mark_eV": -1.2}, "N 2p": {"electrons_per_atom": 4.1, "centre_eV": -4.2, "lower_mark_eV": -4.9, "upper_mark_eV": -3.1}}, "states_at_the_fermi_level_per_eV_per_atom": 0.63, "mean_states_per_eV_per_atom_in_ranges_from_the_fermi_level": {"−1.5 to 0 eV": 0.64, "−0.3 to 0 eV": 0.6, "0 to 0.3 eV": 0.73, "0 to 1.5 eV": 0.9}, "shares_at_the_fermi_level_percent": {"Y 4d": 87, "In 5p": 5, "N 2p": 2, "the rest": 6}, "states_at_the_fermi_level_per_eV_per_atom_of_its_element": {"Y 4d": 0.86, "In 5s": 0.004, "In 5p": 0.14, "N 2p": 0.075}}, "structure": {"cell": {"a": 6.844, "c": 8.401}, "sites": [["Y", "3e", 0.5, 0, 0], ["Y", "6i", 0.1703, 0.8297, 0.3287], ["In", "1a", 0, 0, 0], ["In", "2d", "1/3", "2/3", 0.6653], ["N", "2d", "1/3", "2/3", 0.1629]], "relaxed_in": "r²SCAN", "starting_structure": "a calculated one from the Alexandria database"}, "ground_state": {"method": "r²SCAN", "program": "our DFT code", "energy_above_hull_meV_per_atom": 41, "magnetic_order": "ferromagnetic"}, "notes_on_the_results": {"notes": ["Within 1.5 eV of the Fermi level the density of states, per eV and atom and averaged over about 0.1 eV, is highest (1.46) at the upper end of that range. Within 1.5 eV of the Fermi level it is lowest (0.16) at −0.65 eV.", "The remaining notes are on the crystal's structure and ground state.", "DFT often gives a metal weak moments that the real one lacks, so this one's may not be real."]}, "run_times": {"this_property": ["Our DFT code, r²SCAN single point with density of states (14 atoms, 180 k-points, 968-point k-mesh for the density of states, spin-polarised): 56 s on 16 vCPUs (AMD EPYC)."]}}